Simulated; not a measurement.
{"formula": "Hf4Al3", "space_group": "P6/mmm", "property": "electric field gradients and quadrupole couplings", "method": {"name": "r²SCAN", "program": "dft", "known_error": "In our tests on 74 crystals, 83 quadrupole couplings of various elements lay typically 10% from the measured ones, and within 25% four times in five, though small ones can be far off."}, "notes": ["The gradients are for atoms at rest. Vzz is the tensor's principal value of largest size. A coupling is the size of eQVzz/h, for the isotope's tabulated quadrupole moment Q (Stone, IAEA, INDC(NDS)-0833, 2021). A site's number counts its element's sites in the structure's order.", "Spin–orbit coupling is left out, which can move the gradients at and beside Hf. In our tests it moved some heavy elements' by next to nothing, and Bi's in Bi₂Se₃ by over half."], "caution": "Some of these results are doubtful; see the notes after them.", "structure": {"cell": {"a": 5.339, "c": 5.405}, "sites": [["Hf", "2c", "1/3", "2/3", 0], ["Hf", "2e", 0, 0, 0.2401], ["Al", "3g", 0.5, 0, 0.5]], "relaxed_in": "r²SCAN", "starting_structure": "a calculated one from the Materials Project"}, "values": {"sites": {"Hf1": {"Vzz_1e21_V_per_m2": 17.3, "asymmetry": 0.0, "isotope": "177Hf", "quadrupole_coupling_size_MHz": 1408, "highest_NQR_line_MHz": 302}, "Hf2": {"Vzz_1e21_V_per_m2": 24.8, "asymmetry": 0.0, "isotope": "177Hf", "quadrupole_coupling_size_MHz": 2019, "highest_NQR_line_MHz": 433}, "Al": {"Vzz_1e21_V_per_m2": 1.32, "asymmetry": 0.56, "Vzz_axis": "at right angles to c", "isotope": "27Al", "quadrupole_coupling_size_MHz": 4.68, "highest_NQR_line_MHz": 1.33}}}, "ground_state": {"method": "r²SCAN", "program": "dft", "energy_above_hull_meV_per_atom": 0, "magnetic_order": "none"}, "notes_on_the_results": {"notes": ["By Löwdin's projections, Al's p orbital along the axis of Vzz holds 0.70 electrons, and the two across it 0.90 each on average. These counts move charge from anions to cations, so they compare only between sites with like neighbours, and to about 0.03 electron. So small an imbalance says little about the gradient.", "At Hf1 and Hf2, a coarser mesh of k-points may change the gradient by up to a quarter, or by 0.04 × 10²¹ V/m² where it is small."]}, "run_times": {"this_property": ["r²SCAN single point with electric field gradients (7 atoms, 15×15×15 k-mesh): 8 s on 16 vCPUs (AMD EPYC).", "r²SCAN single point with electric field gradients (7 atoms, 12×12×12 k-mesh): 11 s on 4 vCPUs (AMD EPYC).", "r²SCAN single point (7 atoms, 9×9×9 k-mesh): 12 s on 4 vCPUs (AMD EPYC).", "Together these used 3.7 vCPU-minutes."]}}